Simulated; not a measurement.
{"formula": "MnW(PO4)2", "space_group": "P2_1/m", "property": "effective masses", "method": {"name": "r²SCAN+U without spin–orbit coupling or phonons, as the bare bands' conductivity masses, averaged over each edge's carriers at 300 K", "program": "The DFT code and BoltzTraP2 26.3.1"}, "notes": ["A carrier's mass is the harmonic mean over directions.", "The distance to the next band is the least at one k-point, among the states within 0.1 eV of the edge.", "Spin–orbit coupling on its heavy atoms can change the masses markedly.", "The moments are held in their order, which a real crystal may have lost at 300 K. Another order, even of nearly the same energy, can halve or double a heavy mass.", "Values are capped at 50 mₑ. A heavier mass is only rough, and the interpolation's noise can make it far too light.", "These masses can depend strongly on the U, and with the same U two codes differed by a quarter in one of our tests. Real carriers in such a crystal may hop as small polarons, which are left out.", "Coordinates of k are in the reciprocal axes of the conventional cell.", "The remaining notes are on the crystal's structure and ground state.", "The gap in r²SCAN+U may be too narrow, but a U on Mo or W can also open a gap in a crystal that is really a metal.", "The magnetic orders were compared without spin–orbit coupling, which is strong on W, and can change which is lowest.", "r²SCAN+U can choose the wrong magnetic order, or give one to a crystal that really has none."], "caution": "Some of these results are doubtful; see the notes after them.", "values": {"electron_mass_mₑ": 3.5, "electron_masses_by_direction_mₑ": {"along b": 1.2, "along a": 22, "normal to the ab plane": "over 50"}, "electron_density_of_states_mass_mₑ": 6.2, "effective_density_of_conduction_states_at_300_K_per_cm3": 3.9e+20, "conduction_bottom_at": "zone-boundary point k = (0.5, 0, 0)", "distance_to_the_next_conduction_band_of_its_spin_eV": 0.93, "hole_mass_mₑ": 5.9, "hole_masses_by_direction_mₑ": {"along a": 3.4, "along b": 5.5, "normal to the ab plane": 37}, "hole_density_of_states_mass_mₑ": 5.2, "effective_density_of_valence_states_at_300_K_per_cm3": 2.9e+20, "valence_top_at": "Γ", "distance_to_the_next_valence_band_of_its_spin_eV": 0.05}, "structure": {"cell": {"a": 4.919, "b": 5.934, "c": 10.066, "beta": 92.6}, "sites": [["Mn", "2e", 0.0707, 0.25, 0.2234], ["W", "2e", 0.4265, 0.25, 0.7168], ["P", "2e", 0.6079, 0.25, 0.4169], ["P", "2e", 0.8658, 0.25, 0.9046], ["O", "2e", 0.1616, 0.25, 0.8685], ["O", "2e", 0.3043, 0.25, 0.3978], ["O", "2e", 0.6996, 0.25, 0.5631], ["O", "2e", 0.8369, 0.25, 0.0514], ["O", "4f", 0.2953, 0.5531, 0.1695], ["O", "4f", 0.2607, 0.5449, 0.6578]], "relaxed_in": "r²SCAN+U (U = 1.7 eV on Mn and 3 eV on W)", "starting_structure": "a calculated one from the Materials Project"}, "ground_state": {"method": "r²SCAN+U", "program": "dft", "energy_above_hull_meV_per_atom": 56, "magnetic_order": "antiferromagnetic"}, "notes_on_the_results": {"notes": ["Electrons, whose edge lies at the zone-boundary point k = (0.5, 0, 0): 1.25 mₑ along b, 21.5 along a and 430 normal to the ab plane, with a harmonic mean of 3.54. Their density-of-states mass, with all bands and valleys, is 6.18 mₑ. At the edge's own wavevector, the next band of its spin lies 1.01 eV higher. Among the states within 0.1 eV of the edge, that vertical distance falls to about 0.93 eV.", "The remaining notes are on the crystal's structure and ground state.", "The lowest calculated mixture of competing phases rests on the fitted energy of W, with which that metal's compounds are usually off by 0.1 eV for each of its atoms, and seldom by over 0.3. Alloys and other metal-rich compounds of W are left out in r²SCAN+U, and one of them might lower the mixture."], "on_the_method": {"known_error": "We have no test on magnets or on bands as narrow as its electrons' and holes', whose masses depend strongly on the functional and the U, and whose real carriers often hop as small polarons."}}, "run_times": {"this_property": ["r²SCAN+U single point with band energies, 5 runs (24 atoms, 140 k-points, spin-polarised): from 46 s (bands at 57 k-points) to 2.8 min (bands at 320 k-points) on 16 vCPUs (AMD EPYC), summing to 9.1 min.", "BoltzTraP2, band interpolation and Boltzmann transport (24 atoms, 8 bands, 566 irreducible k-points): 7 s on 4 vCPUs (AMD EPYC).", "Together these used 2.4 vCPU-hours."]}}